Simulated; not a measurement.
{"title": "CF₃• breaking the Si–O back bond of (*O)₃SiF, from the Si side, on amorphous SiO₂ with 4.1 F per nm², at site 1", "sort": "a radical's attack on a back bond", "process": "chemical etching, by neutral molecules or atoms in a vacuum, with no ions, light or solvent", "equation": "(*O)₃SiF + CF₃(g) → (*O)₂SiF(CF₃) + *O•", "notation": "A star marks an atom that is bound to the rest of the solid, a dot a dangling bond, and (g) one molecule or atom in the gas.", "surface": "amorphous SiO₂ with 4.1 F per nm². The values are those of this slab's site 1 alone, and a glass's other sites can differ widely, even with the same formula.", "molecules": ["CF₃, trifluoromethyl radical"], "series": [{"series": "A radical breaks one of a surface atom's bonds (the surface: amorphous SiO₂ with 4.1 F per nm²; the site: 1; the bond: to *O (a back bond); the atom's end groups: F; the atom's bonds to the solid: 3; the atom that the radical attacks: the reacting one)", "what_changes": "the etchant", "here": "CF₃"}, {"series": "A radical breaks one of a surface atom's bonds (the etchant: CF₃; the surface: amorphous SiO₂ with 4.1 F per nm²; the site: 1; the bond: to *O (a back bond); the atom's end groups: F; the atom's bonds to the solid: 3)", "what_changes": "the atom that the radical attacks", "here": "the reacting one"}, {"series": "A radical breaks one of a surface atom's bonds (the etchant: CF₃; the atom's end groups: F; the atom's bonds to the solid: 3; the atom that the radical attacks: the reacting one; the kind of bond: one to the solid)", "what_changes": "the surface and its site, and where an atom has unlike bonds the one that breaks", "here": "amorphous SiO₂ with 4.1 F per nm²; site 1; (*O)₃SiF; bond to *O (a back bond)"}, {"series": "A radical breaks one of a surface atom's bonds (the etchant: CF₃; the surface: amorphous SiO₂ with 4.1 F per nm²; the site: 1; the atom's end groups at first: F; the atom that the radical attacks: the reacting one; the kind of bond: one to the solid; the earlier steps' gas: HF)", "what_changes": "the number of earlier steps on that atom", "here": "0, (*O)₃SiF, bond to *O (a back bond)"}], "method": {"slab": "The slab was cut from a glass that the learned potential PET-MAD-S 1.6 quenched from the melt, and that r²SCAN+rVV10 relaxed to zero stress. Its lower part is held, and the cut bonds there are capped with H or OH. That potential chose which silanols to condense, and annealed the top, and r²SCAN+rVV10 then chose among several forms. F took the place of every silanol's OH, and one Si bears two. For this record DFT relaxed all but the 34 held atoms of the slab's 95 (Si₂₉H₆O₅₄F₆), in a periodic cell of 12.05 by 12.04 Å at 91° (1.45 nm²) that is 25 Å high. The cell's sides and the held atoms' places were set beforehand, with our DFT code, another plane-wave PAW code.", "dft": "Plane-wave PAW DFT in VASP 6.6.1, with a cutoff of 500 eV, the Γ point alone, Gaussian smearing of 0.01 eV and a dipole correction. Each gas is one molecule in a box, at the same cutoff. The PAW datasets are VASP's C_GW_new, F_GW_new, H_GW, O_GW_new and Si, whose projectors are applied in real space on slabs. Structures were converged on r²SCAN+rVV10's own forces, to 0.03 eV/Å unless a doubt says otherwise, by our optimiser, in which a learned potential only chooses the next point. Each energy is then a single point from a fresh start, with its total moment held at a whole number. Where a closed shell on a slab had orbitals that polarise easily, or a narrow gap, a start with opposed moments was tried too, and a triplet if that won, if the gap was narrow or, in r²SCAN+rVV10, if one atom had filled and empty levels close together. A molecule with a small gap was tried at other total moments. Other methods began from r²SCAN+rVV10's moments, and on a slab kept an open shell's total. The lowest state is given, and that search can miss a lower one. The values in HSE06-D3(BJ), rev-vdW-DF2 and RPBE are such single points on r²SCAN+rVV10's structures, and not those methods' own minima or saddles. RPBE has no dispersion term, so can put a state that dispersion binds, as it does a large adsorbed molecule, far too high. The values on a finer k-mesh are single points on the same structures. Short launches in RPBE start each run, seed its spins, and print the charges of r²SCAN+rVV10's orbitals, which they then hold still. Their energies and forces, of which VASP can warn, aren't used. HSE06's exact exchange is on VASP's coarser grid (PRECFOCK = Fast), which by an estimate puts about 1% of such cases off by 0.02 to 0.05 eV, or over 10% of a small value.", "search": "Paths were searched with the potential PET-MAD (PET-MAD-S 1.6, learned from r²SCAN without spin), with D3(BJ) added. From 3 choices of reacting atoms it relaxed 112 poses with the bonds half made, tried to climb from 16 of them to saddles, and drove the bonds from 10 other starts, and found 13 paths, repeats included. 5 of the lowest paths were then tried in DFT. The record gives one that runs downhill from the gas if there is one, and otherwise the lowest, preferring those without side reactions. Each saddle has a negative curvature in DFT, and was followed down on both sides. A lower path, or another reaction altogether, may exist. Any barrier between the gas and the path's start wasn't searched for in DFT. Beside those counts, a second search from 35 new starts, with another learned potential, offered DFT two further paths. Paths that begin after some other reaction were refused. The lowest product was also sought by a second search, from new starts. Products with no other broken bond were also sought from every side of the bond. In a further try DFT led the etchant to the bond along 5 open lines, which PET-MAD had helped to choose. On a line, one of the etchant's atoms was held near points 0.2 Å apart while the rest relaxed roughly, and was then let go. Saddles were sought freely from the humps of any line that ended as asked. Of 5 starts, none gave the step's new bonds with no other change, and none took the etchant to another atom or bond. The adsorbed complex was relaxed from a minimum that this try or an earlier search had met.", "clusters": "A value “on a cluster” is the slab's in HSE06-D3(BJ), plus the named method's less HSE06-D3(BJ)'s on CH5F4O3Si2, which is cut from each structure around the reacting atoms, with H on its 5 cut bonds. A gas is its own cluster. Those runs are PySCF's, all-electron and scalar-relativistic (X2C), with density fitting and no counterpoise correction. The functionals are in x2c-TZVPPall with added diffuse functions, and the VV10 and rVV10 terms are evaluated on densities that were converged without them. Whatever the cluster leaves out, such as most of a molecule's binding by dispersion, stays the hybrid's. As a test of the cut, the change from r²SCAN+rVV10 to HSE06-D3(BJ) in the barrier differs by 0.02 eV between cluster and slab, or 1% of that value. In six steps of deposition, ωB97M-V's values on a cluster lay a mean 0.07 eV (6%) from its values on the whole slab in our DFT code, mostly binding more, and 0.19 eV (25%) for one adsorption.", "zero_point_terms": "They are harmonic, from the vibrations of 10 atoms at and around the reacting bonds, with all the others held. DFT's are from central differences of 0.03 Å, which soften the turning of an X–H, so that a free H₂'s or HF's reads up to about 200i cm⁻¹. "}, "known_errors": ["For five abstractions of H from silanes and germane by H or Br atoms in the gas, whose measured activation energies are 0.03 to 0.22 eV, r²SCAN+rVV10 and HSE06-D3(BJ) gave no barrier, and CCSD(T) on r²SCAN+rVV10's paths was 67% too low, so all missed our mark. The highest step of one atom's removal didn't predict the measured activation energies of eight whole etches of Si and SiO₂, and missed our mark. Three of those, all by halogens or their atoms, had a stage for which no path to a stable product was found, and the other five were off by 0.8 eV on average (about 80%). These checks, and any counts of repeated searches, are from calculations in our DFT code, another code. The quickest 26 of 28 steps that were searched afresh in both codes had the same sort of outcome, though in one a search found only a part of the path. Their r²SCAN+rVV10 barriers and other energies differed by a mean 0.018 eV (under 2%), and by at most 0.05 eV but for two reaction energies (0.13 and 0.28 eV), whose searches probably found different products. The other 2 weren't compared.", "In a random 44 steps with a whole barrier, a harder search from another seed moved that by a mean 0.04 eV (3%), and lowered no highest saddle by over 0.05 eV, but in two it found only a barrier 0.3 or 0.5 eV (5 or 48%) higher. Of eight with a partial or stray path, it lowered one by 1.05 eV (75% of those barriers' mean). Of 11 with no barrier, it gave a saddle in one. ", "Energies are electronic ones, extrapolated to no smearing, with no zero-point, thermal or entropy terms and no spin–orbit coupling. They hold for this slab and coverage, and the slab's size wasn't varied for this case.", "A radical's barrier depends on the side from which it comes, and even a harder search can miss the best side. "], "doubts": ["Semilocal DFT spreads an unpaired electron too widely, which usually lowers a radical's barriers, and can remove them."], "reacting_bonds": {"mechanism_searched": "The radical binds to the reacting Si atom, and the bond parts. An attack on the bond's other atom is another step.", "site_and_mechanism": "directly", "bonds_to_form": ["Si74–C96"], "bonds_to_break": ["Si74–O78"]}, "outcome": "One saddle was found on the path.", "values": [{"quantity": "barrier", "definition": "The energy of the saddle less that of the adsorbed complex. The path itself starts 0.12 eV above the latter, and no barrier between those two was calculated.", "eV": {"r²SCAN+rVV10": 2.72, "HSE06-D3(BJ)": 2.89, "rev-vdW-DF2": 2.42, "RPBE": 2.38, "ωB97M-V on a cluster": 2.84, "r²SCAN+rVV10 on a finer k-mesh": 2.72}, "agreement": "The slab's 3 methods with dispersion span 0.47 eV, or 17% of r²SCAN+rVV10's value.", "zero_point_term_to_add_eV": {"r²SCAN+rVV10": -0.04}}, {"quantity": "saddle's energy from the gas", "definition": "The energy of the saddle less that of the reactants apart. It's negative where the saddle lies below the gas's level.", "eV": {"r²SCAN+rVV10": 2.37, "HSE06-D3(BJ)": 2.64, "rev-vdW-DF2": 2.14, "RPBE": 2.63, "ωB97M-V on a cluster": 2.58, "r²SCAN+rVV10 on a finer k-mesh": 2.37}, "agreement": "The slab's 3 methods with dispersion agree on the sign, and span 0.50 eV, or 21% of r²SCAN+rVV10's value. RPBE, without dispersion, has the same sign as r²SCAN+rVV10.", "zero_point_term_to_add_eV": {"r²SCAN+rVV10": -0.02}}, {"quantity": "reverse barrier", "definition": "The energy of the saddle less that of the path's end.", "eV": {"r²SCAN+rVV10": 0.76, "HSE06-D3(BJ)": 1.1, "rev-vdW-DF2": 0.61, "RPBE": 1.02, "ωB97M-V on a cluster": 1.09, "r²SCAN+rVV10 on a finer k-mesh": 0.76}, "agreement": "The slab's 3 methods with dispersion span 0.49 eV, or 64% of r²SCAN+rVV10's value.", "zero_point_term_to_add_eV": {"r²SCAN+rVV10": -0.01}}, {"quantity": "largest rise", "definition": "Each method's own largest rise from one state to a later one, between the reactants and the products, among the states that it calculated. In r²SCAN+rVV10 it's from the adsorbed complex to the saddle.", "eV": {"r²SCAN+rVV10": 2.72, "HSE06-D3(BJ)": 2.89, "rev-vdW-DF2": 2.42, "RPBE": 2.63, "ωB97M-V on a cluster": 2.84, "r²SCAN+rVV10 on a finer k-mesh": 2.72}, "agreement": "The slab's 3 methods with dispersion span 0.47 eV, or 17% of r²SCAN+rVV10's value.", "zero_point_term_to_add_eV": {"r²SCAN+rVV10": -0.04}}, {"quantity": "adsorption energy", "definition": "The energy of the adsorbed complex less that of the reactants apart. It's negative where the gas binds, before it reacts. Only places near the reacting sites were searched.", "eV": {"r²SCAN+rVV10": -0.35, "HSE06-D3(BJ)": -0.25, "rev-vdW-DF2": -0.28, "RPBE": 0.25, "ωB97M-V on a cluster": -0.27, "r²SCAN+rVV10 on a finer k-mesh": -0.35}, "agreement": "The slab's 3 methods with dispersion agree on the sign, and span 0.10 eV, or 29% of r²SCAN+rVV10's value. RPBE, without dispersion, has the opposite sign to r²SCAN+rVV10.", "zero_point_term_to_add_eV": {"r²SCAN+rVV10": 0.02}}, {"quantity": "reaction energy", "definition": "The energy of the path's end less that of the reactants apart. It's negative where the step releases energy. The product is the minimum in which this path ends, and may not be the lowest.", "eV": {"r²SCAN+rVV10": 1.61, "HSE06-D3(BJ)": 1.54, "rev-vdW-DF2": 1.53, "RPBE": 1.61, "ωB97M-V on a cluster": 1.48, "r²SCAN+rVV10 on a finer k-mesh": 1.61}, "agreement": "The slab's 3 methods with dispersion agree on the sign, and span 0.08 eV, or 5% of r²SCAN+rVV10's value. RPBE, without dispersion, has the same sign as r²SCAN+rVV10.", "zero_point_term_to_add_eV": {"r²SCAN+rVV10": -0.01}}, {"quantity": "reaction energy to the lowest product found", "definition": "The same equation's energy, to the lowest product of a separate search over sites and conformers, which a learned potential proposed and DFT relaxed. No path to that product was calculated. This case's series take this value. Its route or site: directly. In it O63 is bonded to Si48; Si74 is bonded to F94, O78, O77 and C96; C96 is bonded to F98, F99, F97 and Si74.", "eV": {"r²SCAN+rVV10": 1.5, "HSE06-D3(BJ)": 1.47, "rev-vdW-DF2": 1.39, "RPBE": 1.28, "r²SCAN+rVV10 on a finer k-mesh": 1.5}, "agreement": "The slab's 3 methods with dispersion agree on the sign, and span 0.11 eV, or 7% of r²SCAN+rVV10's value. RPBE, without dispersion, has the same sign as r²SCAN+rVV10."}], "rate_constants": {"about": "log₁₀ of rates in s⁻¹ over one saddle at one site, by harmonic transition-state theory. Each takes its method's energies, and r²SCAN+rVV10's quantum vibrations of the atoms that the zero-point terms cover, with those under 50 cm⁻¹ raised to that. The spread is that of the methods with dispersion. It isn't the whole error, since tunnelling, other paths, anharmonic motion and the other atoms' entropy are left out. None is given where a barrier is too low for the theory, or from a molecule that the method binds by under 3kT. They haven't been checked against measurements, and aren't rates of growth or etching.", "tables": [{"of": "From the gas over the saddle. It's for a free site and an ideal gas at 1 Torr, and holds while adsorbed molecules mostly desorb again. None is given where they would mostly fill the site.", "rates": [{"celsius": 25, "log10_per_second": {"r²SCAN+rVV10": -39.1, "HSE06-D3(BJ)": -43.7, "rev-vdW-DF2": -35.2, "RPBE": -43.5, "ωB97M-V on a cluster": -42.6}, "spread_in_decades": 8.5}, {"celsius": 250, "log10_per_second": {"r²SCAN+rVV10": -21.7, "HSE06-D3(BJ)": -24.3, "rev-vdW-DF2": -19.5, "RPBE": -24.3, "ωB97M-V on a cluster": -23.7}, "spread_in_decades": 4.8}, {"celsius": 600, "log10_per_second": {"r²SCAN+rVV10": -12.3, "HSE06-D3(BJ)": -13.8, "rev-vdW-DF2": -10.9, "RPBE": -13.8, "ωB97M-V on a cluster": -13.4}, "spread_in_decades": 2.9}]}, {"of": "From the adsorbed complex over the saddle. The molecule can desorb instead, so this doesn't rank gases by how readily they react.", "rates": [{"celsius": 25, "log10_per_second": {"r²SCAN+rVV10": -33.7, "HSE06-D3(BJ)": -36.7, "rev-vdW-DF2": -28.6, "RPBE": null, "ωB97M-V on a cluster": -35.8}, "spread_in_decades": 8.1}, {"celsius": 250, "log10_per_second": {"r²SCAN+rVV10": -14.3, "HSE06-D3(BJ)": -16.0, "rev-vdW-DF2": -11.4, "RPBE": null, "ωB97M-V on a cluster": -15.5}, "spread_in_decades": 4.6}, {"celsius": 600, "log10_per_second": {"r²SCAN+rVV10": -3.9, "HSE06-D3(BJ)": -4.9, "rev-vdW-DF2": -2.2, "RPBE": null, "ωB97M-V on a cluster": -4.6}, "spread_in_decades": 2.7}]}, {"of": "Backwards from the path's end over the saddle.", "rates": [{"celsius": 25, "log10_per_second": {"r²SCAN+rVV10": -0.8, "HSE06-D3(BJ)": -6.5, "rev-vdW-DF2": 1.7, "RPBE": -5.3, "ωB97M-V on a cluster": -6.4}, "spread_in_decades": 8.2}, {"celsius": 250, "log10_per_second": {"r²SCAN+rVV10": 4.6, "HSE06-D3(BJ)": 1.3, "rev-vdW-DF2": 6.0, "RPBE": 2.0, "ωB97M-V on a cluster": 1.4}, "spread_in_decades": 4.7}, {"celsius": 600, "log10_per_second": {"r²SCAN+rVV10": 7.5, "HSE06-D3(BJ)": 5.5, "rev-vdW-DF2": 8.3, "RPBE": 5.9, "ωB97M-V on a cluster": 5.5}, "spread_in_decades": 2.8}]}]}, "notes": ["Where two minima follow each other on the path, the saddle between them wasn't located. They can differ in conformation or in bonding."], "states": {"about": "All of these are r²SCAN+rVV10's, unless a key names another method. An atom's number is its place in the cell, and a bonded neighbour is any atom within about 1.3 times the sum of the covalent radii, which at a saddle can be a mere contact. Energies count from the surface before the step, with any arriving gas far away. An imaginary wavenumber is from DFT's curvature along a direction that the optimiser's model gave, so its size is roughly a lower limit. An atom's moment is that within its Voronoi cell. A slab's gap and edges are those of the whole thin slab at its k-points, surface states and underside included, so they aren't the material's own. Where a molecule has no bound empty level, its LUMO is a state of its box. The dipole is the whole cell's, and is positive where its positive end is on top. Bader's charges are from VASP's smooth valence density, in basins that critic2 found, and in tests lay up to 0.23 e from those of our DFT code (about 6% of Si's, and 10% of H's). ", "in_order": [{"state": "the surface before the step", "is": "a minimum", "lengths_Å": {"Si74–O78": 1.62}, "bonded_neighbours_Å": {"Si74": "F94 1.56, O77 1.61, O78 1.62, O63 1.64", "O78": "Si71 1.61, Si74 1.62"}, "bader_charges_e": {"Si74": 3.26, "O78": -1.63}, "gap_eV": {"r²SCAN+rVV10": 6.49, "HSE06-D3(BJ)": 7.63}, "band_edges_from_the_vacuum_eV": {"r²SCAN+rVV10": {"highest_filled": -8.84, "lowest_empty": -2.35}, "HSE06-D3(BJ)": {"highest_filled": -9.82, "lowest_empty": -2.19}}, "dipole_e_Å": -0.9, "angles_deg": {"Si74–O78–Si71": 155}}, {"state": "the arriving gas", "is": "a molecule of CF₃", "bonded_neighbours_Å": {"C96": "F97 1.32, F98 1.32, F99 1.32"}, "bader_charges_e": {"C96": 1.97}, "moments_muB": {"molecule": 1.0, "C96": 0.73}, "homo_lumo_gap_eV": {"r²SCAN+rVV10": 3.85, "HSE06-D3(BJ)": 4.78}}, {"state": "the adsorbed complex", "is": "a minimum off the path, the lowest that was found with the gas whole, which may lie at another site", "energy_eV": -0.35, "lengths_Å": {"F97–O53": 2.84, "C96–O63": 3.0}, "bonded_neighbours_Å": {"O53": "Si41 1.63, Si52 1.63", "O63": "Si48 1.63, Si74 1.64", "C96": "F98 1.32, F99 1.32, F97 1.33", "F97": "C96 1.33"}, "bader_charges_e": {"O53": -1.62, "O63": -1.62, "C96": 1.97, "F97": -0.66, "sum over the atoms from the gas": -0.01}, "moments_muB": {"cell": 1.0, "C96": 0.72}, "gap_eV": {"r²SCAN+rVV10": 3.75, "HSE06-D3(BJ)": 4.77}, "dipole_e_Å": -0.87}, {"state": "the path's start", "is": "a minimum", "energy_eV": -0.23, "lengths_Å": {"Si74–C96": 3.98, "Si74–O78": 1.62}}, {"state": "intermediate 1", "is": "a minimum", "energy_eV": -0.14, "lengths_Å": {"Si74–C96": 3.43, "Si74–O78": 1.62}}, {"state": "the saddle", "is": "a saddle", "energy_eV": 2.37, "lengths_Å": {"Si74–C96": 2.03, "Si74–O78": 2.18}, "angles_deg": {"O78–Si74–C96": 73}, "imaginary_wavenumber_per_cm": 235, "bonded_neighbours_Å": {"Si74": "F94 1.59, O77 1.61, O63 1.63, O78 2.18, C96 2.03", "O78": "Si71 1.66, Si74 2.18", "C96": "F99 1.34, F98 1.34, F97 1.35, Si74 2.03"}, "bader_charges_e": {"Si74": 3.13, "O78": -1.08, "C96": 1.43, "sum over the atoms from the gas": -0.52}, "moments_muB": {"cell": 1.0, "O78": 0.65, "C96": 0.11}, "gap_eV": {"r²SCAN+rVV10": 0.95, "HSE06-D3(BJ)": 2.05}, "dipole_e_Å": -1.01}, {"state": "intermediate 2", "is": "a minimum", "energy_eV": 1.89, "lengths_Å": {"Si74–C96": 1.93, "Si74–O78": 3.04}}, {"state": "the path's end", "is": "a minimum", "energy_eV": 1.61, "lengths_Å": {"Si74–C96": 1.9, "Si74–O78": 4.37}, "bonded_neighbours_Å": {"Si74": "F94 1.58, O77 1.61, O63 1.61, C96 1.90", "O78": "Si71 1.64", "C96": "F98 1.35, F97 1.35, F99 1.35, Si74 1.90"}, "bader_charges_e": {"Si74": 3.15, "O78": -0.82, "C96": 1.26, "sum over the atoms from the gas": -0.71}, "moments_muB": {"cell": 1.0, "O78": 0.94}, "gap_eV": {"r²SCAN+rVV10": 2.02, "HSE06-D3(BJ)": 3.74}, "dipole_e_Å": -0.99}]}, "structures": {"about": "Positions in Å of the reacting groups and the atoms that hold them, with the vacuum along +z. The minima and saddles are r²SCAN+rVV10's. The slab is periodic in its plane, so two bonded atoms may be printed a cell apart.", "the path's start": "O63 7.09 2.81 13.47; Si71 10.26 0.71 14.46; Si74 7.37 1.93 14.81; O77 6.19 0.84 14.94; O78 8.74 1.07 14.85; F94 7.29 2.89 16.05; C96 10.15 3.16 17.39; F97 9.46 2.17 17.93; F98 11.37 3.20 17.87; F99 9.52 4.32 17.56", "the saddle": "O63 7.02 2.89 13.44; Si71 10.17 0.60 14.37; Si74 6.86 2.25 14.93; O77 6.02 0.87 14.92; O78 8.55 0.95 14.49; F94 5.82 3.29 15.54; C96 8.05 2.28 16.58; F97 8.09 1.05 17.12; F98 9.31 2.70 16.40; F99 7.49 3.08 17.48", "the path's end": "O63 6.74 3.12 13.24; Si71 10.72 0.36 14.51; Si74 5.71 2.42 14.26; O77 6.23 0.98 14.75; O78 9.43 0.49 15.52; F94 4.33 2.24 13.51; C96 5.35 3.54 15.76; F97 4.41 2.99 16.55; F98 6.43 3.76 16.53; F99 4.88 4.74 15.35"}, "notes_on_the_results": {"doubts": ["This is one patch of 1.5 nm² of one glass, whose sites differ from each other and from other patches'. It has strained small rings, and hollows about 5 Å deep. Its highest filled level lies at its back."]}, "run_times": ["search for the step's paths with the learned potential PET-MAD and D3(BJ) (99 atoms): 2,041 s on 16 vCPUs (Intel Xeon).", "starts for a second search with the learned potential PET-MAD and D3(BJ) (99 atoms): 332 s on 8 vCPUs (AMD EPYC).", "searches for saddles and their ends with a learned potential, and not DFT (99 atoms): 121 s on one shared H100.", "single points on a second search's paths with the learned potential PET-MAD and D3(BJ) (99 atoms): 58 s on 4 vCPUs (AMD EPYC).", "search for the lowest product with the learned potential PET-MAD and D3(BJ) (99 atoms): 491 s on 16 vCPUs (AMD EPYC).", "first guesses at the step's saddles with the learned potential PET-MAD and D3(BJ) (99 atoms): 387 s on 16 vCPUs (AMD EPYC).", "relaxations with a learned potential, and not DFT (99 atoms): 107 s on one shared H100.", "checks of the proposed structures with the learned potential PET-MAD and D3(BJ) (99 atoms): 16 s on 8 vCPUs (Intel Xeon).", "search for open lines to the bond with the learned potential PET-MAD and D3(BJ) (99 atoms): 633 s on 16 vCPUs (Intel Xeon).", "search for an intact product with the learned potential PET-MAD and D3(BJ) (99 atoms): 493 s on 16 vCPUs (Intel Xeon).", "single points of a molecule or a capped cluster in HSE06-D3(BJ), ωB97M-V, r²SCAN+rVV10, in a triple-zeta basis, in PySCF, 5 runs (4 to 15 atoms): 56 to 473 s each on 8 vCPUs (AMD EPYC, Intel Xeon)."]}